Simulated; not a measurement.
{"subject": "A step of wet etching: the Si–Ge bond of Si(GeH₃)(OH)₂–GeH₃, attacked in water by water, with 4 further water molecules", "context": "The cluster is a free molecule that stands for one site of SiGe, with no lattice to hold it. The etchant is met in rinses and every aqueous bath. Clusters and etchants are crossed systematically, so this needn't be a workable etch, and one step's rate isn't a film's etch rate.", "cluster_smiles": "O[Si:1](O)([GeH3])[GeH3:2]", "etchant_smiles": "[OH2:3]", "numbered_atoms": "1 is the centre, 2 leaves it, and 3 or an atom like it attacks. Protons on N, O, S and halogens are free to move, so the names are of the starting forms.", "total_charge": 0, "method": {"search": "A learned potential (OrbMol-v2), with a correction for the solvent that we fitted to DFT, searched at random for the complexes, intermediates and saddles, with protons passing directly or by way of the other molecules. It kept only paths on which the named etchant breaks the named bond, though a water may bind the centre too, and which leave the cluster's other bonds whole. So an attack by another of the molecules, on another bond or on a capping group may be faster. Most of that search ran on a quicker network that we taught to copy the potential, which then refined the lowest. All structures are closed shells, so no path by way of radicals, or of the solid's own electrons and holes, was searched.", "structures_and_vibrations": "B3LYP-D4 in PySCF, in a C-PCM continuum of water with SMD's radii (but at least 2 Å for metals), then converged the lowest candidates, followed each saddle downhill to both its ends by relaxations in short steps, and gave the vibrations, by differences of its forces. Its basis is def2-SVP on H to F, and def2-TZVP on heavier atoms without the main groups' f functions, with diffuse functions on N, chalcogens and halogens. Every structure, vibration and energy here is from DFT or beyond. ", "energies": "Final energies are single points by PySCF, in the def2-TZVPD basis with density fitting, in SMD's continuum of water at 25 °C, with SMD18's radii for Br and I and at least 2 Å for each metal. Elements past Kr have def2's scalar-relativistic core potentials, and there is no other relativity, no spin–orbit coupling and no counterpoise correction. The second continuum is C-PCM, with 1.2 times the van der Waals radii (1.32 Å for H, and at least 2.4 Å for metals) and no surface tensions. The values in a vacuum are on the same structures. There most ions with two or more negative charges don't bind their last electrons, which only the basis holds in. CCSD(T) is a composite estimate of its basis limit in a vacuum, with ωB97M-V's solvation energy added: Hartree–Fock in quadruple zeta, MP2's correlation extrapolated from triple and quadruple zeta (both by PySCF), and Psi4's DLPNO-CCSD(T) less its local MP2 in triple zeta, with its normal cut-offs, but for a tight one on pairs and looser ones on triples. The bases are jun-cc-pV(n+d)Z for H, B to F and Al to Cl, cc-pwCVnZ for the d block, and aug-cc-pwCVnZ less its highest diffuse shell for the heavier p block, with core potentials from Cu on. The d block's outer cores and the heavier p block's d shells are correlated, and other cores are frozen. On 14 small reactions of ours, the local approximation was 0.014 eV (0.6% of their mean size) from canonical CCSD(T) on average, and at most 0.04 eV (3%), and bound every complex a little too weakly.", "charges_and_bond_orders": "Charges, Wiberg's bond orders (both in intrinsic atomic orbitals) and frontier levels are ωB97M-V's in SMD. Atoms are numbered by their lines in that point's own structure, and angles are in degrees.", "free_energies": "A free energy adds to each method's energy the zero-point and thermal terms of a rigid rotor and harmonic oscillator, with Grimme's free-rotor entropy for soft modes, at 1 mol/L. Each state is the lowest arrangement that was found for it, with no symmetry number or entropy of conformers, so values are for one bond. Changes of conformer and of hydrogen bonds, the moves of protons away from an intermediate's centre or within the reactants' and products' complexes, and a metal's uptake of water are all taken to be fast.", "barriers_and_rates": "The barrier is the largest rise in free energy along the path, from the separate reactants, their complex, or any intermediate that is reached before that rise's top. B3LYP-D4, with estimated thermal terms, judges which minima off the path are so reached. But where such a minimum seemed deep enough to raise the barrier, and its way in lay within about 30 kJ/mol of that top, ωB97M-V at 25 °C settles it for all methods. Every method's barrier is along the path that is lowest by ωB97M-V, which needn't be its own lowest. Rates are Eyring's, with no tunnelling or recrossing. The continuum is that of pure water at 25 °C at every temperature, which is a rough stand-in for a hot or concentrated bath, and its own entropy is counted in the energy. Bringing molecules together costs a gas's entropy here, so a barrier from the separate reactants probably grows too fast with temperature, by roughly 15 kJ/mol in 100 K, and these rates give no reliable activation energy."}, "known_errors": "These calculations missed their check against measurements, in every method. On 31 measured rates of molecules in water, ωB97M-V's barriers are 13 kJ/mol (17%) off on average, which is over a hundredfold in rate. It orders 49 of 53 clearly different pairs of molecules' rates rightly, but its differences are about as far off as the measured ones are large. Against 19 etch rates of Si, Ge and their compounds, each taken as one site's barrier, it's 27 kJ/mol (30%) off, and orders only 16 of 21 clear pairs rightly, so it doesn't predict selectivities. Its 22 activation energies are 30 kJ/mol (51%) too low on average. No molecule tested an oxidation, fluoride's attack on Si, or any bond of Si or Ge but Si–O, and nothing tested HfO₂, ZrO₂, a low-k film or any III–V compound but AlN. For bonds of Ge, ωB97M-V rightly makes SiGe slower than Si in TMAH, but with a barrier 40 kJ/mol (46%) too high. That of Ge in H₂O₂ is 57 (83%) too high, which wrongly makes it slower than Si there, though it really etches far faster. In our own tests, three new searches in place of the one, with an earlier and less thorough way of following them up, moved 102 barriers by 4 kJ/mol (6%) on average, 13 of them by over 10, and by at most 26. Converging and vibrating the structures again in a triple-zeta basis on every atom moved 21 smaller cases' barriers by 1.2 kJ/mol (1.4%) on average, and by at most 4. The forces leave out the grid's response. Adding it, on a finer grid, moved 34 structures' free energies by 0.3 kJ/mol on average (0.4% of a typical barrier), and by at most 3.", "separate_reactants": {"about": "The zero of every level is the cluster alone at 1 mol/L, and the etchant together with its waters at 11.1 mol/L, which is pure water's 55.3 shared among such clusters, each in the continuum.", "cluster": {"centre": "Si2", "centre's_charge": 1.14, "centre's_neighbours": [{"atoms": "Si2–Ge5", "group": "GeH₃, which leaves", "length_ang": 2.399, "bond_order": 0.91, "charge": 0.15}, {"atoms": "Si2–O1", "group": "OH", "length_ang": 1.664, "bond_order": 0.75, "charge": -0.91, "hydrogen_bonds_accepted": 0, "angle_from_the_leaving_atom": 110}, {"atoms": "Si2–O3", "group": "OH", "length_ang": 1.664, "bond_order": 0.75, "charge": -0.91, "hydrogen_bonds_accepted": 0, "angle_from_the_leaving_atom": 110}, {"atoms": "Si2–Ge4", "group": "GeH₃", "length_ang": 2.386, "bond_order": 0.94, "charge": 0.19, "angle_from_the_leaving_atom": 115}], "highest_filled_eV": -9.09, "lowest_empty_eV": 0.843}, "etchant_with_its_waters": {"molecules": "5 H₂O", "highest_filled_eV": -11.423, "imaginary_modes_counted_as_real_per_cm": ["6i"]}}, "mechanism": "associative: the centre takes a new group, and the bond breaks afterwards", "lowest_path_found": [{"point": "the reactants' complex", "molecules": "Ge₂SiH₈O₂ + 5 H₂O", "free_energy_at_25_C_kJ_per_mol": {"ωB97M-V": 15.1, "PBE0-D3(BJ)": 11.1, "r²SCAN-D4": 8.0, "LC-ωPBE-D3(BJ)": 16.7, "ωB97M-V in C-PCM": 17.3}, "energy_without_thermal_terms_by_ωB97M-V_kJ_per_mol": -50.5, "centre": "Si2", "centre's_charge": 1.1, "centre's_neighbours": [{"atoms": "Si2–Ge5", "group": "GeH₃, which leaves", "length_ang": 2.393, "bond_order": 0.93, "charge": 0.18}, {"atoms": "Si2–O1", "group": "OH", "length_ang": 1.666, "bond_order": 0.75, "charge": -0.89, "hydrogen_bonds_accepted": 1, "angle_from_the_leaving_atom": 105}, {"atoms": "Si2–O3", "group": "OH", "length_ang": 1.663, "bond_order": 0.76, "charge": -0.9, "hydrogen_bonds_accepted": 1, "angle_from_the_leaving_atom": 111}, {"atoms": "Si2–Ge4", "group": "GeH₃", "length_ang": 2.393, "bond_order": 0.93, "charge": 0.18, "angle_from_the_leaving_atom": 115}]}, {"point": "saddle 1", "what": "Between the two ends of its descents, Si2–O6 forms.", "unstable_mode_per_cm": "97i", "that_mode_mostly_changes": ["Si2–O6"], "free_energy_at_25_C_kJ_per_mol": {"ωB97M-V": 58.4, "PBE0-D3(BJ)": 61.6, "r²SCAN-D4": 54.6, "LC-ωPBE-D3(BJ)": 65.6, "ωB97M-V in C-PCM": 59.5}, "energy_without_thermal_terms_by_ωB97M-V_kJ_per_mol": -3.6, "centre": "Si2", "centre's_charge": 1.19, "centre's_neighbours": [{"atoms": "Si2–Ge5", "group": "GeH₃, which leaves", "length_ang": 2.452, "bond_order": 0.84, "charge": 0.06}, {"atoms": "Si2–O1", "group": "OH", "length_ang": 1.673, "bond_order": 0.74, "charge": -0.9, "hydrogen_bonds_accepted": 0, "angle_from_the_leaving_atom": 100}, {"atoms": "Si2–O3", "group": "OH", "length_ang": 1.688, "bond_order": 0.69, "charge": -0.86, "hydrogen_bonds_accepted": 1, "angle_from_the_leaving_atom": 100}, {"atoms": "Si2–Ge4", "group": "GeH₃", "length_ang": 2.396, "bond_order": 0.9, "charge": 0.17, "angle_from_the_leaving_atom": 101}, {"atoms": "Si2–O6", "group": "OH₂", "length_ang": 2.253, "bond_order": 0.2, "charge": -0.75, "hydrogen_bonds_accepted": 0, "angle_from_the_leaving_atom": 178}], "other_imaginary_modes_counted_as_real_per_cm": ["11i"]}, {"point": "intermediate 1", "what": "an adduct", "molecules": "Ge₂SiH₁₀O₃ + 4 H₂O", "free_energy_at_25_C_kJ_per_mol": {"ωB97M-V": 57.8, "PBE0-D3(BJ)": 56.9, "r²SCAN-D4": 49.5, "LC-ωPBE-D3(BJ)": 64.7, "ωB97M-V in C-PCM": 59.0}, "energy_without_thermal_terms_by_ωB97M-V_kJ_per_mol": -7.3, "centre": "Si2", "centre's_charge": 1.25, "centre's_neighbours": [{"atoms": "Si2–Ge5", "group": "GeH₃, which leaves", "length_ang": 2.52, "bond_order": 0.76, "charge": -0.0}, {"atoms": "Si2–O1", "group": "OH", "length_ang": 1.683, "bond_order": 0.71, "charge": -0.91, "hydrogen_bonds_accepted": 0, "angle_from_the_leaving_atom": 95}, {"atoms": "Si2–O3", "group": "OH", "length_ang": 1.697, "bond_order": 0.68, "charge": -0.86, "hydrogen_bonds_accepted": 1, "angle_from_the_leaving_atom": 95}, {"atoms": "Si2–Ge4", "group": "GeH₃", "length_ang": 2.41, "bond_order": 0.88, "charge": 0.13, "angle_from_the_leaving_atom": 93}, {"atoms": "Si2–O6", "group": "OH₂", "length_ang": 1.944, "bond_order": 0.36, "charge": -0.72, "hydrogen_bonds_accepted": 0, "angle_from_the_leaving_atom": 178}]}, {"point": "saddle 2", "what": "Between the two ends of its descents, Si2–Ge5 breaks and H20 moves from O6 to O8.", "unstable_mode_per_cm": "426i", "that_mode_mostly_changes": ["O8–H20", "O6–H20"], "free_energy_at_25_C_kJ_per_mol": {"ωB97M-V": 69.4, "PBE0-D3(BJ)": 67.1, "r²SCAN-D4": 57.3, "LC-ωPBE-D3(BJ)": 85.5, "ωB97M-V in C-PCM": 74.6}, "energy_without_thermal_terms_by_ωB97M-V_kJ_per_mol": 21.1, "centre": "Si2", "centre's_charge": 1.48, "centre's_neighbours": [{"atoms": "Si2–Ge5", "group": "GeH₃, which leaves", "length_ang": 3.299, "bond_order": 0.2, "charge": -0.36}, {"atoms": "Si2–O1", "group": "OH", "length_ang": 1.665, "bond_order": 0.71, "charge": -0.88, "hydrogen_bonds_accepted": 1, "angle_from_the_leaving_atom": 81}, {"atoms": "Si2–O3", "group": "OH", "length_ang": 1.649, "bond_order": 0.76, "charge": -0.9, "hydrogen_bonds_accepted": 0, "angle_from_the_leaving_atom": 81}, {"atoms": "Si2–Ge4", "group": "GeH₃", "length_ang": 2.377, "bond_order": 0.91, "charge": 0.16, "angle_from_the_leaving_atom": 79}, {"atoms": "Si2–O6", "group": "OH₂", "length_ang": 1.719, "bond_order": 0.59, "charge": -0.77, "hydrogen_bonds_accepted": 0, "angle_from_the_leaving_atom": 177}], "other_changing_bonds": [{"atoms": "O6–H20", "length_ang": 1.158, "bond_order": 0.47}, {"atoms": "O8–H20", "length_ang": 1.264, "bond_order": 0.37}]}, {"point": "intermediate 2", "what": "an intermediate with the bond broken and a new group on the centre", "molecules": "GeSiH₆O₃ + GeH₃⁻ + H₃O⁺ + 3 H₂O", "free_energy_at_25_C_kJ_per_mol": {"ωB97M-V": 49.3, "PBE0-D3(BJ)": 45.9, "r²SCAN-D4": 34.0, "LC-ωPBE-D3(BJ)": 67.5, "ωB97M-V in C-PCM": 54.8}, "energy_without_thermal_terms_by_ωB97M-V_kJ_per_mol": -7.0, "centre": "Si2", "centre's_charge": 1.57, "centre's_neighbours": [{"atoms": "Si2–Ge5", "group": "GeH₃, which leaves", "length_ang": 4.3, "bond_order": 0, "charge": -0.36}, {"atoms": "Si2–O1", "group": "OH", "length_ang": 1.655, "bond_order": 0.72, "charge": -0.88, "hydrogen_bonds_accepted": 1, "angle_from_the_leaving_atom": 73}, {"atoms": "Si2–O3", "group": "OH", "length_ang": 1.637, "bond_order": 0.76, "charge": -0.89, "hydrogen_bonds_accepted": 1, "angle_from_the_leaving_atom": 41}, {"atoms": "Si2–Ge4", "group": "GeH₃", "length_ang": 2.383, "bond_order": 0.9, "charge": 0.15, "angle_from_the_leaving_atom": 104}, {"atoms": "Si2–O6", "group": "OH", "length_ang": 1.657, "bond_order": 0.72, "charge": -0.88, "hydrogen_bonds_accepted": 1, "angle_from_the_leaving_atom": 141}], "imaginary_modes_counted_as_real_per_cm": ["23i"]}, {"point": "saddle 3", "what": "Between the two ends of its descents, H20 moves from O6 to Ge5.", "unstable_mode_per_cm": "610i", "that_mode_mostly_changes": ["Ge5–H20", "O6–H20"], "free_energy_at_25_C_kJ_per_mol": {"ωB97M-V": 43.7, "PBE0-D3(BJ)": 42.2, "r²SCAN-D4": 27.7, "LC-ωPBE-D3(BJ)": 60.2, "ωB97M-V in C-PCM": 47.4}, "energy_without_thermal_terms_by_ωB97M-V_kJ_per_mol": -4.9, "note": "By ωB97M-V, with the thermal terms, it lies under a neighbouring minimum, and so is no barrier from that side.", "centre": "Si2", "centre's_charge": 1.58, "centre's_neighbours": [{"atoms": "Si2–Ge5", "group": "GeH₃, which leaves", "length_ang": 5.248, "bond_order": 0, "charge": -0.2}, {"atoms": "Si2–O1", "group": "OH", "length_ang": 1.635, "bond_order": 0.79, "charge": -0.93, "hydrogen_bonds_accepted": 0, "angle_from_the_leaving_atom": 97}, {"atoms": "Si2–O3", "group": "OH", "length_ang": 1.665, "bond_order": 0.69, "charge": -0.89, "hydrogen_bonds_accepted": 1, "angle_from_the_leaving_atom": 87}, {"atoms": "Si2–Ge4", "group": "GeH₃", "length_ang": 2.383, "bond_order": 0.89, "charge": 0.14, "angle_from_the_leaving_atom": 142}, {"atoms": "Si2–O8", "group": "OH", "length_ang": 1.638, "bond_order": 0.77, "charge": -0.93, "hydrogen_bonds_accepted": 0, "angle_from_the_leaving_atom": 30}], "other_changing_bonds": [{"atoms": "Ge5–H20", "length_ang": 1.958, "bond_order": 0.43}, {"atoms": "O6–H20", "length_ang": 1.152, "bond_order": 0.48}], "other_imaginary_modes_counted_as_real_per_cm": ["16i"]}, {"point": "the products' complex", "molecules": "GeSiH₆O₃ + GeH₄ + 4 H₂O", "free_energy_at_25_C_kJ_per_mol": {"ωB97M-V": -78.9, "PBE0-D3(BJ)": -63.8, "r²SCAN-D4": -77.6, "LC-ωPBE-D3(BJ)": -69.4, "ωB97M-V in C-PCM": -75.5}, "energy_without_thermal_terms_by_ωB97M-V_kJ_per_mol": -132.0, "centre": "Si2", "centre's_charge": 1.54, "centre's_neighbours": [{"atoms": "Si2–Ge5", "group": "GeH₄, which leaves", "length_ang": 4.294, "bond_order": 0, "charge": 0.39}, {"atoms": "Si2–O1", "group": "OH", "length_ang": 1.641, "bond_order": 0.78, "charge": -0.93, "hydrogen_bonds_accepted": 0}, {"atoms": "Si2–O3", "group": "OH", "length_ang": 1.634, "bond_order": 0.8, "charge": -0.94, "hydrogen_bonds_accepted": 0}, {"atoms": "Si2–Ge4", "group": "GeH₃", "length_ang": 2.378, "bond_order": 0.91, "charge": 0.16}, {"atoms": "Si2–O10", "group": "OH", "length_ang": 1.673, "bond_order": 0.69, "charge": -0.89, "hydrogen_bonds_accepted": 1}], "imaginary_modes_counted_as_real_per_cm": ["97i"]}], "barrier": {"at_25_C_kJ_per_mol": {"ωB97M-V": 69.4, "PBE0-D3(BJ)": 67.1, "r²SCAN-D4": 57.3, "LC-ωPBE-D3(BJ)": 85.5, "ωB97M-V in C-PCM": 74.6}, "range_over_the_methods_kJ_per_mol": 28.2, "that_range_as_percent_of_ωB97M-V's_barrier": 41, "by_ωB97M-V_it_runs": "from the separate reactants to saddle 2", "its_parts_by_ωB97M-V_kJ_per_mol": {"energy_in_a_vacuum": 58.7, "the_continuum": -37.6, "zero_point_energy": -2.8, "thermal_enthalpy": -2.7, "minus_T_times_entropy": 53.8}, "the_same_rise_by_the_structures'_B3LYP-D4_kJ_per_mol": 76.8}, "rates": [{"celsius": 25, "barrier_by_ωB97M-V_kJ_per_mol": 69.4, "log10_of_the_rate_per_second_in_pure_water": {"ωB97M-V": 0.6, "PBE0-D3(BJ)": 1.0, "r²SCAN-D4": 2.7, "LC-ωPBE-D3(BJ)": -2.2, "ωB97M-V in C-PCM": -0.3}}, {"celsius": 80, "barrier_by_ωB97M-V_kJ_per_mol": 79.9, "log10_of_the_rate_per_second_in_pure_water": {"ωB97M-V": 1.0, "PBE0-D3(BJ)": 1.4, "r²SCAN-D4": 2.8, "LC-ωPBE-D3(BJ)": -1.3, "ωB97M-V in C-PCM": 0.3}}, {"celsius": 160, "barrier_by_ωB97M-V_kJ_per_mol": 95.5, "log10_of_the_rate_per_second_in_pure_water": {"ωB97M-V": 1.4, "PBE0-D3(BJ)": 1.7, "r²SCAN-D4": 2.9, "LC-ωPBE-D3(BJ)": -0.5, "ωB97M-V in C-PCM": 0.8}}], "net_reaction": {"about": "That bond's reaction with the neutral reagent, between separate molecules in the continuum with no explicit water, each at 1 mol/L but for water, which is pure. Against eight measured equilibria, ωB97M-V's net reactions are 28 kJ/mol (109%) too favourable for the four in which HF replaces a borate's OH, and 6 (47%) off on average for the rest.", "smiles": "O + O[Si](O)([GeH3])[GeH3] >> O[Si](O)(O)[GeH3] + [GeH4]", "free_energy_at_25_C_kJ_per_mol": {"ωB97M-V": -110.1, "PBE0-D3(BJ)": -94.5, "r²SCAN-D4": -108.8, "LC-ωPBE-D3(BJ)": -100.9, "CCSD(T)": -106.2, "ωB97M-V in C-PCM": -114.1}, "energy_without_thermal_terms_by_ωB97M-V_kJ_per_mol": -93.9}, "other_saddles_or_held_points": {"about": "These are the structures' own B3LYP-D4 energies, with no thermal terms, above the reactants' complex. None is on the paths above.", "list": [{"between": ["the reactants' complex", "an adduct"], "is_a_saddle": true, "energy_kJ_per_mol": 77.2, "changing_bonds_ang": ["Si–O 1.83", "O–H 1.26", "O–H 1.16"]}, {"between": ["intermediate 2", "an adduct"], "is_a_saddle": true, "energy_kJ_per_mol": 81.4, "changing_bonds_ang": ["Si–Ge 3.03"]}]}, "starts_in_the_search": 9138, "series": ["Si–GeH₃, with OH or GeH₃ on the centre, in which what changes is the number of GeH₃ groups on the centre", "Si(GeH₃)–GeH₃, with H or OH on the centre, in which what changes is the number of OH groups on the centre", "Si(GeH₃)–GeH₃, with OH or F on the centre, in which what changes is the number of F groups on the centre", "M(OH)₂ with two M′H₃ groups, one of which leaves, in which what changes is the elements M and M′", "Si(GeH₃)(OH)₂–GeH₃ with each etchant"], "structures_ang": {"the separate cluster": ["O -1.335 -1.035 1.150", "Si -0.541 0.064 0.185", "O -1.574 1.255 -0.349", "Ge 1.015 1.164 1.622", "Ge 0.428 -1.064 -1.697", "H -1.884 -1.717 0.731", "H -2.167 1.060 -1.092", "H 0.290 1.842 2.804", "H 2.030 0.153 2.190", "H 1.793 2.245 0.845", "H 1.190 -0.071 -2.600", "H 1.421 -2.152 -1.238", "H -0.665 -1.744 -2.552"], "the reactants' complex": ["O 0.828 -1.079 0.051", "Si 0.790 0.176 1.147", "O -0.285 1.344 0.649", "Ge 2.917 1.267 1.234", "Ge 0.062 -0.816 3.199", "O -0.075 1.671 -2.191", "O -2.101 -0.083 -2.912", "O 1.846 -0.265 -2.287", "O -2.803 0.396 0.673", "O -1.747 -1.731 -0.726", "H 1.258 -0.867 -0.827", "H -1.249 1.085 0.689", "H 4.038 0.256 1.555", "H 2.934 2.358 2.325", "H 3.251 1.937 -0.117", "H -1.260 -1.589 2.998", "H 1.115 -1.806 3.739", "H -0.174 0.262 4.278", "H -0.823 1.097 -2.487", "H -0.162 1.688 -1.214", "H -0.802 -1.650 -0.452", "H -1.886 -0.548 -3.734", "H 1.228 0.510 -2.351", "H 2.728 0.120 -2.169", "H -3.078 0.152 1.570", "H -2.582 -0.457 0.230", "H -1.970 -2.672 -0.671", "H -1.997 -0.758 -2.201"], "saddle 1": ["O 0.478 0.412 2.275", "Si -0.804 0.421 1.200", "O -0.787 -0.808 0.043", "Ge -1.702 2.536 0.517", "Ge -2.605 -0.386 2.655", "O 0.877 1.195 -0.086", "O 1.429 -2.188 -0.783", "O 0.401 1.069 -2.763", "O 3.180 -0.308 0.164", "O 1.350 -1.420 -3.419", "H 0.280 0.034 3.144", "H -1.483 -1.474 0.154", "H -0.909 3.708 1.140", "H -1.670 2.718 -1.017", "H -3.175 2.692 0.968", "H -3.942 -0.585 1.891", "H -2.931 0.620 3.792", "H -2.333 -1.740 3.369", "H 0.692 1.143 -1.060", "H 1.727 0.709 0.051", "H 1.352 -3.114 -0.507", "H 0.614 -1.735 -0.453", "H -0.555 1.062 -2.926", "H 0.721 0.180 -3.058", "H 2.681 -1.114 -0.108", "H 3.418 -0.458 1.092", "H 1.442 -1.791 -2.508", "H 2.254 -1.376 -3.767"], "intermediate 1": ["O -0.899 2.273 0.619", "Si -0.526 0.692 1.059", "O -1.015 -0.553 0.016", "Ge 1.088 0.203 2.781", "Ge -2.476 0.441 2.635", "O 0.967 0.968 -0.155", "O 0.394 -2.122 -1.691", "O 0.406 1.786 -2.592", "O 2.638 -1.055 -0.582", "O 0.493 -0.571 -3.947", "H -1.732 2.608 0.981", "H -1.836 -1.000 0.270", "H 0.576 -0.963 3.662", "H 2.521 -0.168 2.322", "H 1.223 1.424 3.725", "H -2.917 -1.034 2.891", "H -3.803 1.155 2.221", "H -2.200 0.992 4.067", "H 0.734 1.298 -1.081", "H 1.620 0.216 -0.273", "H 0.061 -3.032 -1.665", "H -0.170 -1.601 -1.063", "H -0.494 2.146 -2.634", "H 0.384 0.959 -3.142", "H 2.871 -1.461 0.267", "H 1.951 -1.643 -0.976", "H 0.412 -1.213 -3.200", "H -0.272 -0.746 -4.516"], "saddle 2": ["O 0.044 -1.012 -0.410", "Si -0.835 -0.136 0.700", "O -2.462 -0.100 0.437", "Ge 0.026 -0.076 2.915", "Ge -1.586 -3.182 1.721", "O -0.515 1.443 0.099", "O 1.939 2.210 0.239", "O -1.181 2.151 -2.118", "O 0.980 1.589 -3.491", "O 2.267 0.166 -1.538", "H 0.021 -1.973 -0.269", "H -2.909 -0.927 0.685", "H 1.069 -1.194 3.100", "H -1.112 -0.285 3.931", "H 0.710 1.280 3.228", "H -1.324 -3.628 3.228", "H -0.846 -4.430 1.053", "H -3.054 -3.804 1.623", "H 0.436 1.800 0.219", "H -0.872 1.767 -0.954", "H 2.288 1.499 -0.353", "H 2.334 2.045 1.109", "H -1.933 1.629 -2.443", "H -0.393 1.922 -2.711", "H 1.507 1.030 -2.868", "H 0.836 1.035 -4.274", "H 3.017 -0.426 -1.696", "H 1.546 -0.392 -1.160"], "intermediate 2": ["O 1.486 0.160 0.757", "Si 0.051 0.741 1.341", "O -1.122 -0.199 0.692", "Ge 0.000 0.775 3.723", "Ge -0.583 -3.393 0.345", "O -0.100 2.263 0.703", "O 1.579 -1.179 -1.649", "O 0.745 2.767 -1.879", "O 0.090 0.491 -2.883", "O -2.199 0.141 -1.789", "H 2.322 0.525 1.087", "H -1.006 -1.213 0.688", "H 0.037 -0.666 4.268", "H -1.289 1.455 4.225", "H 1.210 1.546 4.287", "H 0.329 -4.317 1.275", "H 0.354 -3.564 -0.952", "H -1.589 -4.557 -0.080", "H -0.801 2.855 1.019", "H 0.484 2.665 -0.933", "H 1.119 -2.026 -1.479", "H 1.626 -0.747 -0.764", "H 0.399 1.403 -2.527", "H 1.700 2.937 -1.867", "H 0.687 -0.219 -2.425", "H -0.858 0.358 -2.505", "H -1.907 0.072 -0.846", "H -2.766 0.927 -1.832"], "saddle 3": ["O 0.047 -1.239 1.866", "Si 0.520 0.326 1.835", "O 2.151 0.300 1.505", "Ge 0.137 1.324 3.964", "Ge -0.263 1.126 -3.293", "O 0.684 -1.575 -2.079", "O -1.278 -2.039 -0.355", "O -0.201 1.166 0.627", "O -2.519 0.367 -0.560", "O 2.882 -1.129 -0.738", "H -0.432 -1.617 1.085", "H 2.662 1.120 1.594", "H 0.758 0.487 5.101", "H -1.377 1.451 4.237", "H 0.750 2.739 4.030", "H -0.324 1.398 -4.850", "H 0.389 2.495 -2.845", "H -1.776 1.504 -2.967", "H 1.528 -1.411 -1.538", "H 0.369 -0.571 -2.546", "H -1.894 -1.273 -0.471", "H -1.815 -2.845 -0.411", "H -3.399 0.615 -0.235", "H -1.092 0.912 0.281", "H -0.048 -1.812 -1.433", "H -2.440 0.756 -1.454", "H 3.302 -1.950 -0.439", "H 2.678 -0.626 0.087"], "the products' complex": ["O 0.322 -1.124 -0.526", "Si -0.892 -0.271 -1.228", "O -0.380 0.794 -2.356", "Ge -2.370 -1.832 -2.241", "Ge -1.323 -2.430 2.459", "O 1.914 0.290 1.170", "O 0.219 2.434 1.027", "O 1.378 2.638 -1.530", "O 3.551 1.014 -0.926", "O -1.645 0.662 -0.060", "H -0.212 -1.425 2.806", "H 0.283 1.498 -2.092", "H -1.635 -2.692 -3.290", "H -3.538 -1.112 -2.947", "H -2.964 -2.780 -1.180", "H -2.469 -1.699 1.735", "H -1.869 -3.060 3.753", "H -0.764 -3.532 1.545", "H 2.099 -0.074 2.049", "H 0.918 -0.665 0.122", "H -0.080 3.065 1.700", "H -0.578 1.931 0.743", "H 2.211 2.129 -1.388", "H 1.025 2.768 -0.624", "H 1.359 1.095 1.313", "H 4.349 1.480 -0.634", "H -2.023 0.188 0.699", "H 3.113 0.710 -0.098"]}, "run_times": ["search by a learned potential (OrbMol-v2) plus a model of solvation (28 atoms): 936 s on 32 vCPUs (AMD EPYC).", "convergence of saddles, with the descents to their ends, by B3LYP-D4 in C-PCM water, in PySCF, 6 runs (28 atoms): 604 to 1,674 s each on 8 vCPUs (AMD EPYC, Intel Xeon).", "relaxation of the lowest candidates by B3LYP-D4 in C-PCM water, in PySCF, 5 runs (28 atoms): 148 to 723 s each on 8 vCPUs (AMD EPYC, Intel Xeon).", "vibrations by B3LYP-D4 in C-PCM water, in PySCF, 7 runs (28 atoms): 603 to 800 s each on 32 vCPUs (AMD EPYC, Intel Xeon).", "def2-TZVPD single points in PySCF, in four functionals in SMD water, and in ωB97M-V also in C-PCM and a vacuum, 14 runs (3 to 28 atoms): 18 to 1,484 s each on 4 vCPUs (AMD EPYC).", "search by a learned potential (OrbMol-v2) plus a model of solvation, 3 runs (11 to 15 atoms): 26 to 538 s each on 16 vCPUs (AMD EPYC, Intel Xeon).", "relaxation of the lowest candidates by B3LYP-D4 in C-PCM water, in PySCF, 5 runs (3 to 15 atoms): 17 to 197 s each on 4 vCPUs (AMD EPYC).", "vibrations by B3LYP-D4 in C-PCM water, in PySCF (13 atoms): 135 s on 16 vCPUs (AMD EPYC).", "vibrations by B3LYP-D4 in C-PCM water, in PySCF, 4 runs (3 to 15 atoms): 7 to 242 s each on 4 vCPUs (AMD EPYC, Intel Xeon).", "search by a learned potential (OrbMol-v2) plus a model of solvation, 2 runs (3 to 5 atoms): 10 to 15 s each on 4 vCPUs (AMD EPYC)."]}